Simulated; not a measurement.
{"series": "Ions by the loss of H from CHFₙCl, in the gas", "what_changes": "the number of F ligands, n", "about": "These values are gathered from the members' own records, and the series may have further members that aren't given here. A pair of members is compared in the methods that have both. The methods disagree on it if two put it in opposite orders, each by more than any stated margin, and it's otherwise too close to tell if one is within that margin. Signs are counted likewise. A percentage is null where the mean size is within the margin. Agreement between methods doesn't show that they're right.", "quantities": [{"quantity": "the threshold at 0 K of dissociative attachment, with the electron on what is lost, in eV", "methods_and_checks": ["A threshold is the least energy that an electron has to bring for the parts at rest, with no barrier or resonance calculated, and a negative one means that the step gives out energy. Single points in PySCF, in a triple-zeta basis with diffuse functions (quadruple zeta for CCSD(T)), on ωB97X-D3(BJ) structures, with a shared spin–orbit shift and, unless the value is vertical, zero-point energy. A member may never have been made. Each ion has the lowest form that any start reached. Other isomers weren't searched for, and may lie lower. Thresholds of attachment aren't checked against measurements."], "members": [{"member": "e⁻ + CHCl → CCl + H⁻", "note": "The methods disagree on the spin of CHCl: the triplet is lower in PBE0-D3(BJ), by up to 0.04 eV. The relaxed CHCl is taken as the singlet in every method. In the reference determinant of CCSD(T), CHCl is a mixture of spins (⟨S²⟩ is 0.42, against 0.00 for a pure singlet), which makes CCSD(T) less sure.", "ωB97M-V": 2.61, "PBE0-D3(BJ)": 2.63, "r²SCAN-D4": 2.67, "B2GP-PLYP-D3(BJ)": 2.74, "CCSD(T)": 2.57}, {"member": "e⁻ + CHFCl → CFCl + H⁻", "ωB97M-V": 2.39, "PBE0-D3(BJ)": 2.8, "r²SCAN-D4": 2.72, "B2GP-PLYP-D3(BJ)": 2.77, "CCSD(T)": 2.45}, {"member": "e⁻ + CHF2Cl → CF2Cl + H⁻", "ωB97M-V": 3.55, "PBE0-D3(BJ)": 3.53, "r²SCAN-D4": 3.38, "B2GP-PLYP-D3(BJ)": 3.7, "CCSD(T)": 3.61}], "agreement": {"margin": 0.05, "all methods": {"on_each_member's_sign": {"agree": 3, "disagree": 0}, "on_each_pair's_order": {"agree": 2, "disagree": 1}}, "PBE0-D3(BJ) against ωB97M-V": {"on_each_member's_sign": {"agree": 3, "disagree": 0}, "on_each_pair's_order": {"agree": 2, "disagree": 1}, "mean_difference": 0.137, "mean_absolute_difference_as_percent_of_the_mean_size": 5.3, "mean_absolute_difference_in_changes_between_members_as_percent_of_their_mean_size": 37.1}, "r²SCAN-D4 against ωB97M-V": {"on_each_member's_sign": {"agree": 3, "disagree": 0}, "on_each_pair's_order": {"agree": 2, "disagree": 0, "too_close_to_tell": 1}, "mean_difference": 0.0733, "mean_absolute_difference_as_percent_of_the_mean_size": 6.5, "mean_absolute_difference_in_changes_between_members_as_percent_of_their_mean_size": 43.1}, "B2GP-PLYP-D3(BJ) against ωB97M-V": {"on_each_member's_sign": {"agree": 3, "disagree": 0}, "on_each_pair's_order": {"agree": 2, "disagree": 0, "too_close_to_tell": 1}, "mean_difference": 0.22, "mean_absolute_difference_as_percent_of_the_mean_size": 7.7, "mean_absolute_difference_in_changes_between_members_as_percent_of_their_mean_size": 21.6}, "CCSD(T) against ωB97M-V": {"on_each_member's_sign": {"agree": 3, "disagree": 0}, "on_each_pair's_order": {"agree": 3, "disagree": 0}, "mean_difference": 0.0267, "mean_absolute_difference_as_percent_of_the_mean_size": 1.9, "mean_absolute_difference_in_changes_between_members_as_percent_of_their_mean_size": 8.6}}}, {"quantity": "the threshold at 0 K of dissociative ionisation, in eV", "methods_and_checks": ["A threshold is the least energy that an electron has to bring for the parts at rest, with no barrier or resonance calculated, and a negative one means that the step gives out energy. Single points in PySCF, in a triple-zeta basis with diffuse functions (quadruple zeta for CCSD(T)), on ωB97X-D3(BJ) structures, with a shared spin–orbit shift and, unless the value is vertical, zero-point energy. A member may never have been made. Each ion has the lowest form that any start reached. Other isomers weren't searched for, and may lie lower. The check that follows covers only the members that are marked as within it. On 16 measured thresholds of dissociative ionisation (of halomethanes, three hydrides and three carbonyls), ωB97M-V is off by a mean of 0.25 eV (2.1%), which passes the limit of 3% that was set beforehand, as do its trends."], "members": [{"member": "e⁻ + CHCl → CCl⁺ + H + 2 e⁻", "note": "It's within the check. The methods disagree on the spin of CHCl: the triplet is lower in PBE0-D3(BJ), by up to 0.04 eV. The relaxed CHCl is taken as the singlet in every method. In the reference determinant of CCSD(T), CHCl is a mixture of spins (⟨S²⟩ is 0.42, against 0.00 for a pure singlet), which makes CCSD(T) less sure.", "ωB97M-V": 12.16, "PBE0-D3(BJ)": 12.29, "r²SCAN-D4": 12.45, "B2GP-PLYP-D3(BJ)": 12.14, "CCSD(T)": 12.08}, {"member": "e⁻ + CHFCl → CFCl⁺ + H + 2 e⁻", "ωB97M-V": 13.28, "PBE0-D3(BJ)": 13.28, "r²SCAN-D4": 13.23, "B2GP-PLYP-D3(BJ)": 13.26, "CCSD(T)": 13.33}, {"member": "e⁻ + CHF2Cl → CF2Cl⁺ + H + 2 e⁻", "note": "It's within the check.", "ωB97M-V": 12.69, "PBE0-D3(BJ)": 12.65, "r²SCAN-D4": 12.62, "B2GP-PLYP-D3(BJ)": 12.72, "CCSD(T)": 12.83}], "agreement": {"margin": 0.05, "all methods": {"on_each_member's_sign": {"agree": 3, "disagree": 0}, "on_each_pair's_order": {"agree": 3, "disagree": 0}}, "PBE0-D3(BJ) against ωB97M-V": {"on_each_member's_sign": {"agree": 3, "disagree": 0}, "on_each_pair's_order": {"agree": 3, "disagree": 0}, "mean_difference": 0.03, "mean_absolute_difference_as_percent_of_the_mean_size": 0.4, "mean_absolute_difference_in_changes_between_members_as_percent_of_their_mean_size": 15.2}, "r²SCAN-D4 against ωB97M-V": {"on_each_member's_sign": {"agree": 3, "disagree": 0}, "on_each_pair's_order": {"agree": 3, "disagree": 0}, "mean_difference": 0.0567, "mean_absolute_difference_as_percent_of_the_mean_size": 1.1, "mean_absolute_difference_in_changes_between_members_as_percent_of_their_mean_size": 32.1}, "B2GP-PLYP-D3(BJ) against ωB97M-V": {"on_each_member's_sign": {"agree": 3, "disagree": 0}, "on_each_pair's_order": {"agree": 3, "disagree": 0}, "mean_difference": -0.00333, "mean_absolute_difference_as_percent_of_the_mean_size": 0.2, "mean_absolute_difference_in_changes_between_members_as_percent_of_their_mean_size": 4.5}, "CCSD(T) against ωB97M-V": {"on_each_member's_sign": {"agree": 3, "disagree": 0}, "on_each_pair's_order": {"agree": 3, "disagree": 0}, "mean_difference": 0.0367, "mean_absolute_difference_as_percent_of_the_mean_size": 0.7, "mean_absolute_difference_in_changes_between_members_as_percent_of_their_mean_size": 19.6}}}, {"quantity": "the threshold at 0 K of dissociative attachment, with the electron on what remains, in eV", "methods_and_checks": ["A threshold is the least energy that an electron has to bring for the parts at rest, with no barrier or resonance calculated, and a negative one means that the step gives out energy. Single points in PySCF, in a triple-zeta basis with diffuse functions (quadruple zeta for CCSD(T)), on ωB97X-D3(BJ) structures, with a shared spin–orbit shift and, unless the value is vertical, zero-point energy. A member may never have been made. Each ion has the lowest form that any start reached. Other isomers weren't searched for, and may lie lower. Thresholds of attachment aren't checked against measurements."], "members": [{"member": "e⁻ + CHCl → CCl⁻ + H", "note": "The methods disagree on the spin of CHCl: the triplet is lower in PBE0-D3(BJ), by up to 0.04 eV. The relaxed CHCl is taken as the singlet in every method. In the reference determinant of CCSD(T), CHCl is a mixture of spins (⟨S²⟩ is 0.42, against 0.00 for a pure singlet), which makes CCSD(T) less sure.", "ωB97M-V": 2.21, "PBE0-D3(BJ)": 1.95, "r²SCAN-D4": 1.99, "B2GP-PLYP-D3(BJ)": 2.07, "CCSD(T)": 2.13}, {"member": "e⁻ + CHFCl → CFCl⁻ + H", "ωB97M-V": 2.17, "PBE0-D3(BJ)": 2.23, "r²SCAN-D4": 2.15, "B2GP-PLYP-D3(BJ)": 2.18, "CCSD(T)": 2.17}, {"member": "e⁻ + CHF2Cl → CF2Cl⁻ + H", "ωB97M-V": 2.23, "PBE0-D3(BJ)": 2.31, "r²SCAN-D4": 2.18, "B2GP-PLYP-D3(BJ)": 2.27, "CCSD(T)": 2.29}], "agreement": {"margin": 0.05, "all methods": {"on_each_member's_sign": {"agree": 3, "disagree": 0}, "on_each_pair's_order": {"agree": 0, "disagree": 0, "too_close_to_tell": 3}}, "PBE0-D3(BJ) against ωB97M-V": {"on_each_member's_sign": {"agree": 3, "disagree": 0}, "on_each_pair's_order": {"agree": 1, "disagree": 0, "too_close_to_tell": 2}, "mean_difference": -0.04, "mean_absolute_difference_as_percent_of_the_mean_size": 6.1, "mean_absolute_difference_in_changes_between_members_as_percent_of_their_mean_size": null}, "r²SCAN-D4 against ωB97M-V": {"on_each_member's_sign": {"agree": 3, "disagree": 0}, "on_each_pair's_order": {"agree": 0, "disagree": 0, "too_close_to_tell": 3}, "mean_difference": -0.0967, "mean_absolute_difference_as_percent_of_the_mean_size": 4.4, "mean_absolute_difference_in_changes_between_members_as_percent_of_their_mean_size": null}, "B2GP-PLYP-D3(BJ) against ωB97M-V": {"on_each_member's_sign": {"agree": 3, "disagree": 0}, "on_each_pair's_order": {"agree": 1, "disagree": 0, "too_close_to_tell": 2}, "mean_difference": -0.03, "mean_absolute_difference_as_percent_of_the_mean_size": 2.9, "mean_absolute_difference_in_changes_between_members_as_percent_of_their_mean_size": null}, "CCSD(T) against ωB97M-V": {"on_each_member's_sign": {"agree": 3, "disagree": 0}, "on_each_pair's_order": {"agree": 1, "disagree": 0, "too_close_to_tell": 2}, "mean_difference": -0.00667, "mean_absolute_difference_as_percent_of_the_mean_size": 2.1, "mean_absolute_difference_in_changes_between_members_as_percent_of_their_mean_size": null}}}]}